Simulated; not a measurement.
{"formula": "BaF2", "space_group": "Pnma", "property": "infrared spectrum", "method": {"name": "r²SCAN, from the harmonic vibrations at Γ and the Born charges", "program": "dft", "known_error": "In our tests of r²SCAN on 200 measured infrared and Raman lines of 41 crystals, half of the frequencies were within 1.6% and nine in ten within 7%, soft ones worst, but no intensity was compared with a measurement."}, "notes": ["By symmetry, the optical modes are 6Ag + 3B1g + 6B2g + 3B3g, seen in Raman spectra alone; 5B1u + 2B2u + 5B3u, seen in infrared spectra alone; and 3Au, seen in neither.", "Only a few kinds of bond are examined in naming a mode's motion, so it may also stretch others.", "The lines are at their harmonic, transverse frequencies. Stability away from Γ wasn't calculated. Intensities are areas, averaged over directions and for a mole of the formula as it's written. A relative one has the largest as 100, and is null where symmetry forbids the line. Brackets give the direction of the field that is absorbed. Only the main shares of the kinetic energy are given.", "The remaining notes are on the crystal's structure and ground state.", "A real form can lie above another if it is made at high pressure or temperature. DFT can also misrank two forms, as r²SCAN puts rutile above anatase, and hcp Co above bcc.", "The gap of a halide in r²SCAN is typically 25 to 35% too narrow, by our tests."], "values": {"infrared_active_lines": 12, "strongest_line_cm-1": 148, "its_intensity_km_per_mol": 167, "total_intensity_km_per_mol": 682, "highest_polar_longitudinal_frequency_cm-1": 377, "lines": [{"frequency_cm-1": 43, "symmetry": "Au", "relative_intensity": null, "raman_active": false, "kinetic_energy": "Ba 87%"}, {"frequency_cm-1": 66, "symmetry": "B3g", "relative_intensity": null, "raman_active": true, "kinetic_energy": "Ba 94%"}, {"frequency_cm-1": 74, "symmetry": "Ag", "relative_intensity": null, "raman_active": true, "kinetic_energy": "Ba 90%"}, {"frequency_cm-1": 82, "symmetry": "B1g", "relative_intensity": null, "raman_active": true, "kinetic_energy": "Ba 96%"}, {"frequency_cm-1": 85, "symmetry": "B1u (∥ c)", "relative_intensity": 7, "raman_active": false, "kinetic_energy": "Ba 76%, F 24%"}, {"frequency_cm-1": 99, "symmetry": "B3u (∥ a)", "relative_intensity": 22, "raman_active": false, "kinetic_energy": "F 56%, Ba 44%"}, {"frequency_cm-1": 108, "symmetry": "Ag", "relative_intensity": null, "raman_active": true, "kinetic_energy": "Ba 96%"}, {"frequency_cm-1": 137, "symmetry": "B2g", "relative_intensity": null, "raman_active": true, "kinetic_energy": "Ba 92%"}, {"frequency_cm-1": 148, "symmetry": "B2u (∥ b)", "relative_intensity": 100, "raman_active": false, "kinetic_energy": "F 84%, Ba 16%", "motion": "stretches Ba–F"}, {"frequency_cm-1": 148, "symmetry": "Ag", "relative_intensity": null, "raman_active": true, "kinetic_energy": "F 98%", "motion": "stretches Ba–F"}, {"frequency_cm-1": 152, "symmetry": "B1u (∥ c)", "relative_intensity": 48, "raman_active": false, "kinetic_energy": "F 73%, Ba 27%", "motion": "stretches Ba–F"}, {"frequency_cm-1": 153, "symmetry": "B2g", "relative_intensity": null, "raman_active": true, "kinetic_energy": "Ba 90%"}, {"frequency_cm-1": 154, "symmetry": "Au", "relative_intensity": null, "raman_active": false, "kinetic_energy": "F 95%", "motion": "stretches Ba–F"}, {"frequency_cm-1": 156, "symmetry": "B1g", "relative_intensity": null, "raman_active": true, "kinetic_energy": "F 99%", "motion": "stretches Ba–F"}, {"frequency_cm-1": 169, "symmetry": "B3g", "relative_intensity": null, "raman_active": true, "kinetic_energy": "F 99%", "motion": "stretches Ba–F"}, {"frequency_cm-1": 170, "symmetry": "B3u (∥ a)", "relative_intensity": 67, "raman_active": false, "kinetic_energy": "F 53%, Ba 47%"}, {"frequency_cm-1": 176, "symmetry": "B2g", "relative_intensity": null, "raman_active": true, "kinetic_energy": "F 95%", "motion": "stretches Ba–F"}, {"frequency_cm-1": 184, "symmetry": "Ag", "relative_intensity": null, "raman_active": true, "kinetic_energy": "F 96%"}, {"frequency_cm-1": 186, "symmetry": "B3u (∥ a)", "relative_intensity": 29, "raman_active": false, "kinetic_energy": "F 76%, Ba 24%"}, {"frequency_cm-1": 187, "symmetry": "B1u (∥ c)", "relative_intensity": 39, "raman_active": false, "kinetic_energy": "F 89%"}, {"frequency_cm-1": 217, "symmetry": "B3u (∥ a)", "relative_intensity": 11, "raman_active": false, "kinetic_energy": "F 97%"}, {"frequency_cm-1": 227, "symmetry": "B2g", "relative_intensity": null, "raman_active": true, "kinetic_energy": "F 96%"}, {"frequency_cm-1": 230, "symmetry": "Au", "relative_intensity": null, "raman_active": false, "kinetic_energy": "F 92%"}, {"frequency_cm-1": 240, "symmetry": "B2g", "relative_intensity": null, "raman_active": true, "kinetic_energy": "F 93%"}, {"frequency_cm-1": 246, "symmetry": "B2u (∥ b)", "relative_intensity": 35, "raman_active": false, "kinetic_energy": "F 94%"}, {"frequency_cm-1": 248, "symmetry": "Ag", "relative_intensity": null, "raman_active": true, "kinetic_energy": "F 98%"}, {"frequency_cm-1": 257, "symmetry": "B1g", "relative_intensity": null, "raman_active": true, "kinetic_energy": "F 96%"}, {"frequency_cm-1": 263, "symmetry": "Ag", "relative_intensity": null, "raman_active": true, "kinetic_energy": "F 93%", "motion": "stretches Ba–F"}, {"frequency_cm-1": 263, "symmetry": "B3g", "relative_intensity": null, "raman_active": true, "kinetic_energy": "F 96%"}, {"frequency_cm-1": 270, "symmetry": "B1u (∥ c)", "relative_intensity": 40, "raman_active": false, "kinetic_energy": "F 94%", "motion": "stretches Ba–F"}, {"frequency_cm-1": 296, "symmetry": "B1u (∥ c)", "relative_intensity": 9, "raman_active": false, "kinetic_energy": "F 99%", "motion": "stretches Ba–F"}, {"frequency_cm-1": 316, "symmetry": "B2g", "relative_intensity": null, "raman_active": true, "kinetic_energy": "F 97%", "motion": "stretches Ba–F"}, {"frequency_cm-1": 337, "symmetry": "B3u (∥ a)", "relative_intensity": 1, "raman_active": false, "kinetic_energy": "F 97%", "motion": "stretches Ba–F"}]}, "measured": ["Measured on BaF2 (Fm-3m): zone-centre LO phonon 326 cm⁻¹ (infrared absorption).", "Measured on BaF2 (fluorite, Fm-3m): zone-centre LO phonon 326 cm⁻¹ (298 K).", "Measured on BaF2 (fluorite, Fm-3m): zone-centre LO phonon 333 cm⁻¹ (100 K)."], "structure": {"cell": {"a": 6.692, "b": 4.042, "c": 7.929}, "sites": [["Ba", "4c", 0.2492, 0.25, 0.1161], ["F", "4c", 0.3578, 0.25, 0.4308], ["F", "4c", 0.4699, 0.25, 0.8305]], "relaxed_in": "r²SCAN", "starting_structure": "a calculated one from the Materials Project"}, "ground_state": {"method": "r²SCAN", "program": "dft", "energy_above_hull_meV_per_atom": 20, "magnetic_order": "none"}, "notes_on_the_results": {"notes": ["The Born charges, as means over directions and each element's atoms, are 2.63 for Ba and −1.31 for F.", "The remaining notes are on the crystal's structure and ground state.", "The crystal lies 20 meV per atom above another structure of this formula, a measured one (COD 9009004) in space group Fm-3m."]}, "run_times": {"this_property": ["r²SCAN DFPT Γ-point phonons, permittivity and Born charges with their ground state (12 atoms, 54 k-points, further k-points of its own for the field's response): 25 s on 16 vCPUs (AMD EPYC)."]}}